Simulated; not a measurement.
{"formula": "C4H6N2O3", "space_group": "P2_12_12_1", "property": "Bader charges", "method": {"name": "r²SCAN+rVV10, with Bader's analysis of the density", "program": "our DFT code", "known_error": "In our tests on over 100 crystals, our DFT code's and VASP's mean charges of an element differed by 0.01 e in the median, and by about 0.3 e at most, in perchlorates, where our DFT code's match a calculation with all the electrons."}, "notes": ["Sites are numbered by element in the order of the structure's list, and are given only where an element's atoms differ by 0.05 e or more.", "A Bader charge is not an oxidation state: in a salt it's usually smaller, and in an alloy it also counts how the atoms share the space.", "Our own script averages the atoms' charges, and gives any maximum of the density on a bond between two like atoms of a non-metal or metalloid to those atoms.", "The remaining notes are on the crystal's structure and ground state.", "In a crystal of molecules, the gap in r²SCAN+rVV10 was typically 35 to 45% narrower than by G₀W₀ in our tests."], "values": {"mean_charges_e": {"C": 0.58, "H": 0.19, "O": -1.03, "N": -0.18}, "charges_of_unlike_sites_e": {"C1": 0.26, "C2": 0.31, "C3": 1.73, "C4": 0.02, "H1": 0.13, "H2": 0.1, "H3": 0.12, "H4": 0.66, "H5": 0.06, "H6": 0.06, "O1": -0.61, "O2": -1.24, "O3": -1.24, "N1": 0.28, "N2": -0.64}, "mean_basin_volumes_Å3": {"C": 7.5, "H": 5.1, "O": 16.4, "N": 10.6}}, "structure": {"cell": {"a": 6.309, "b": 7.832, "c": 10.686}, "sites": [["C", "4a", 0.1218, 0.0525, 0.2641], ["C", "4a", 0.116, 0.8219, 0.6692], ["C", "4a", 0.1342, 0.6863, 0.5683], ["C", "4a", 0.2405, 0.9891, 0.6482], ["H", "4a", 0.0523, 0.3388, 0.8089], ["H", "4a", 0.0432, 0.5847, 0.2551], ["H", "4a", 0.1324, 0.9661, 0.3439], ["H", "4a", 0.1382, 0.44, 0.5419], ["H", "4a", 0.143, 0.1025, 0.657], ["H", "4a", 0.1746, 0.0077, 0.0601], ["O", "4a", 0.1236, 0.2975, 0.4504], ["O", "4a", 0.1325, 0.5304, 0.6132], ["O", "4a", 0.1418, 0.7242, 0.458], ["N", "4a", 0.2387, 0.6804, 0.866], ["N", "4a", 0.2473, 0.7936, 0.7808]], "relaxed_in": "r²SCAN+rVV10", "starting_structure": "a measured one from the Crystallography Open Database"}, "ground_state": {"method": "r²SCAN+rVV10", "program": "our DFT code", "energy_above_hull_meV_per_atom": 396, "magnetic_order": "none"}, "notes_on_the_results": {"notes": ["The remaining notes are on the crystal's structure and ground state.", "Its volume ends 8% smaller than in the measured structure from which it began. The calculation leaves out thermal and zero-point expansion."]}, "run_times": {"this_property": ["Our DFT code, r²SCAN+rVV10 single point with Bader charges (60 atoms, 72 k-points): 27 s on 16 vCPUs (Intel Xeon)."]}}